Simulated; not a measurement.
{"formula": "CsVO2(SeO3)", "space_group": "P2_1", "property": "surface energy and band edges", "of": {"face": "(0 0 1)", "termination": "O, with Se at 0.12 Å and O at 0.39 Å beneath it as cut"}, "method": {"name": "r²SCAN on a slab, with HSE06 for the band edges that are marked so", "program": "dft", "known_error": "In our tests on ten faces, ionisation energies were on average 0.4 eV off in HSE06 and 0.8 in r²SCAN, and up to 1.1 and 1.7 too low (MgO), and seven faces' affinities 0.3 and 0.4 eV off on average, and up to 0.9 and 1.2; the surface energy is untested."}, "notes": ["The band edges are the crystal's own, and leave out the face's states in the gap.", "The cut breaks 6.4 Cs–O (3.09 to 3.33 Å) and 3.2 Se–O (1.69 Å) bonds per nm², for the two new faces together.", "The slab is bare and stoichiometric. A learned potential (PET-OMat) chose its cut and starting positions, from which r²SCAN relaxed it, with its middle held. A reconstruction may have been missed.", "The remaining notes are on the crystal's structure and ground state.", "In a chromate or an alkali metal's vanadate, the gap in r²SCAN can be too wide, as four were by 15 to 23% in our tests."], "caution": "Some of these results are doubtful; see the notes after them.", "structure": {"cell": {"a": 7.916, "b": 7.909, "c": 9.495, "beta": 92.67}, "sites": [["Cs", "2a", 0.0924, 0, 0.1338], ["Cs", "2a", 0.3779, 0.2345, 0.6089], ["V", "2a", 0.0802, 0.5425, 0.2691], ["V", "2a", 0.4291, 0.6758, 0.7643], ["Se", "2a", 0.1191, 0.7435, 0.5533], ["Se", "2a", 0.3823, 0.4643, 0.0715], ["O", "2a", 0.0043, 0.1035, 0.5428], ["O", "2a", 0.0282, 0.3092, 0.334], ["O", "2a", 0.0668, 0.1341, 0.8275], ["O", "2a", 0.1872, 0.4048, 0.1267], ["O", "2a", 0.2233, 0.5982, 0.6616], ["O", "2a", 0.2422, 0.6715, 0.2896], ["O", "2a", 0.3301, 0.5034, 0.9002], ["O", "2a", 0.4189, 0.8626, 0.6876], ["O", "2a", 0.4224, 0.0715, 0.3083], ["O", "2a", 0.4727, 0.2658, 0.0587]], "relaxed_in": "r²SCAN", "starting_structure": "a calculated one from the Materials Project", "slab": {"atoms": 96, "thickness_A": 28.5, "surface_cell": {"a": 7.91, "b": 7.92, "gamma": 90.0}}}, "values": {"surface_energy_J_per_m2": 0.25, "ionisation_energy_eV": 7.44, "electron_affinity_eV": 4.07, "ionisation_energy_hse06_eV": 8.09, "electron_affinity_hse06_eV": 3.59, "gap_at_face_eV": 2.95, "filled_surface_states_above_valence_top_eV": 0.41, "tensile_surface_stress_averaged_over_directions_N_per_m": 0.2, "outer_atoms_move_out_from_slab_middle_A": {"O": 0.29}}, "ground_state": {"method": "r²SCAN", "program": "dft", "energy_above_hull_meV_per_atom": 0, "magnetic_order": "none"}, "notes_on_the_results": {"notes": ["Relaxing forms new Se–O bonds of 1.72 Å in place of severed ones.", "It moves O atoms by up to 1.5 Å, so the values are of a face that has rearranged, and may no longer end as it was cut.", "Another cut of this face gives 0.29 J/m²."]}, "run_times": {"this_property": ["The learned potential PET-OMat, first guess at the structure, which DFT may not use (32 atoms): 10 s on 4 vCPUs (AMD EPYC).", "The learned potential PET-OMat, screening and relaxations of candidate slabs, 3 runs (at most 128 atoms): from 6.6 min (1 face) to 31 min (15 faces) on 16 vCPUs (AMD EPYC), summing to 44 min.", "r²SCAN relaxation in a fixed cell, 9 runs (cell with vacuum): from 67 s (64 atoms, 6 k-points, 7 steps) to 4.1 min (64 atoms, 6 k-points, 22 steps) on 16 vCPUs (Intel Xeon), summing to 20 min.", "r²SCAN single point, 21 runs: from 12 s (32 atoms, 3×3×3 k-mesh) to 12 min (96 atoms, 42 k-points, cell with vacuum) on 16 vCPUs (Intel Xeon), summing to 39 min.", "r²SCAN single point with band energies, 4 runs (96 atoms, 9 k-points, cell with vacuum): from 2.0 min (bands at 16 k-points) to 3.9 min (bands at 17 k-points) on 16 vCPUs (Intel Xeon), summing to 12 min.", "r²SCAN single point with band energies, 2 runs (32 atoms, bands at 1 k-point): 21 s (8 k-points) and 28 s (12 k-points) on 4 vCPUs (Intel Xeon).", "HSE06 single point with band energies (32 atoms, 8 k-points, bands at 2 k-points): 40 s on 16 vCPUs (Intel Xeon).", "HSE06 single point, 4 runs (64 atoms, 4 k-points, cell with vacuum): 2.2 to 3.4 min each on 16 vCPUs (Intel Xeon), summing to 11 min.", "Together these used 34 vCPU-hours.", "These runs were for 6 cuts of its faces together."]}}